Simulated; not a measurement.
{"formula": "Rb3LiPb4", "space_group": "Cmcm", "property": "refractive index and optical absorption", "method": {"name": "r²SCAN by independent particles, moved to HSE06's gap, without excitons, local fields, phonons or spin–orbit coupling", "program": "dft", "known_error": "In our tests on 54 crystals with direct gaps over 1.2 eV, it missed the refractive index measured below the gap by 3% on average, while Abbe numbers were about a quarter too high, and absorption near the edge was often only half the measured."}, "notes": ["If p, d or f levels of Pb form a band edge, spin–orbit coupling mixes them, which can shrink the spread between polarisations.", "Coordinates of k are in the reciprocal axes of the conventional cell.", "The remaining notes are on the crystal's structure and ground state.", "Without spin–orbit coupling, the gap in r²SCAN of a compound of Pb, Bi or Po can be far wider than the real one, as it is in PbTe and Bi₂Te₃."], "structure": {"cell": {"a": 7.242, "b": 16.422, "c": 10.658}, "sites": [["Rb", "4c", 0, 0.2227, 0.25], ["Rb", "8f", 0, 0.3868, 0.5428], ["Li", "4a", 0, 0, 0], ["Pb", "8f", 0, 0.1671, 0.6069], ["Pb", "8g", 0.219, 0.9663, 0.25]], "relaxed_in": "r²SCAN", "starting_structure": "a calculated one from the Materials Project"}, "values": {"refractive_index_at_long_wavelengths": 3.75, "electronic_permittivity": 14.0, "refractive_index_at_589_nm": 3.64, "refractive_index_at_589_nm_by_polarisation": {"along a": 3.12, "along b": 4.28, "along c": 3.6}, "birefringence_at_long_wavelengths": 0.55, "birefringence_at_589_nm": 1.166, "abbe_number": null, "onset_of_direct_absorption_at_1_per_μm_eV": 0.86, "onset_above_band_gap_eV": 0.31, "onset_of_direct_absorption_at_10_per_μm_eV": 1.27, "direct_absorption_at_589_nm_per_μm": 46, "efficiency_of_an_ideal_solar_cell_0.5_μm_thick_by_direct_absorption_percent": 13.4}, "ground_state": {"method": "r²SCAN", "program": "dft", "energy_above_hull_meV_per_atom": 0, "magnetic_order": "none"}, "notes_on_the_results": {"notes": ["Every transition is moved up by 0.01 eV, which makes the least direct gap 0.84 eV, as in HSE06. The band gap in HSE06 is 0.55 eV, and without phonons nothing is absorbed between the two.", "The transition across r²SCAN's least direct gap, at the zone-boundary point k = (0.5, 0.5, 0), is allowed: its Kane energy 2|p|²/m is 1.37 eV, as a mean over polarisations (3.5 along a, 0.57 along b and 0.00 along c). Another strong transition lies only 0.05 eV higher, and isn't counted.", "Some polarisation reaches 1 per μm at 0.84 eV, and at 0.95 eV all of them do, a spread of 0.10 eV. By axis, it is first reached at 0.84 eV along a, 0.95 eV along b and 0.93 eV along c.", "Up to 8 eV, the mean ε₂, smoothed by 0.1 eV, has peaks of 19 at 1.5 eV and 17 at 2.3 eV.", "Light of 589 nm lies above the direct gap, so the index there is the real part of a complex one, which we haven't tested and which can change fast with the wavelength. The mean index doesn't rise from 656 nm to 486, where it is 3.58 and 3.03, so it has no Abbe number.", "Sunlight (AM1.5G) offers 64.9 mA/cm² above the band gap of 0.55 eV, of which a film 500 nm thick on a mirror, with no reflection at its front, absorbs 52.2 by direct transitions. With only the radiative loss of a perfect absorber with that gap, a film's efficiency would be 13.4%.", "Spin–orbit coupling, which is left out, widens the band gap by 0.10 eV, but hardly changes the least direct one.", "The onsets share the error of HSE06's gap. In our tests on 27 semiconductors to which it gave under 1 eV, HSE06 missed the measured gap by 0.2 eV on average."]}, "run_times": {"this_property": ["HSE06 single point with band energies, 2 runs (16 atoms, 36 k-points): 36 s (bands at 1 k-point) and 44 s (bands at 3 k-points) on 32 vCPUs (Intel Xeon).", "r²SCAN single point with independent-particle optics (16 atoms, 72 k-points, 36-point k-mesh for the optics, 192 bands, k·p interpolation between the k-points): 3.1 min on 4 vCPUs (Intel Xeon).", "r²SCAN single point with independent-particle optics (16 atoms, 72 k-points, 1 k-point for the optics, 29 empty bands): 1.7 min on 4 vCPUs (Intel Xeon).", "Together these used 62 vCPU-minutes."]}}